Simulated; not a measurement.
{"formula": "YSc2In3Se6", "space_group": "C2/m", "property": "surface energy and band edges", "of": {"face": "(1 0 -1)", "termination": "2 Se, with Se at 0.10 Å beneath it as cut"}, "method": {"name": "r²SCAN+rVV10 on a slab, with HSE06 for the band edges that are marked so", "program": "dft", "known_error": "In our tests on ten faces, ionisation energies were on average 0.4 eV off in HSE06 and 0.8 in r²SCAN, and up to 1.1 and 1.7 too low (MgO), and seven faces' affinities 0.3 and 0.4 eV off on average, and up to 0.9 and 1.2; the surface energy is untested."}, "notes": ["The cut breaks 5.7 In–Se (3.17 to 3.24 Å), 3.8 Sc–Se (2.74 Å) and 1.9 Y–Se (2.83 Å) bonds per nm², for the two new faces together.", "The slab is bare and stoichiometric. A learned potential (PET-OMat) chose its cut and starting positions, from which r²SCAN+rVV10 relaxed it, with its middle held. A reconstruction may have been missed."], "caution": "The crystal's structure or ground state is in some doubt; see the notes after the results.", "values": {"surface_energy_J_per_m2": 0.48, "ionisation_energy_eV": 3.56, "electron_affinity_eV": 3.12, "ionisation_energy_hse06_eV": 3.59, "electron_affinity_hse06_eV": 2.87, "gap_at_face_eV": 0.44, "tensile_surface_stress_averaged_over_directions_N_per_m": 0.4, "outer_atoms_move_out_from_slab_middle_A": {"Se": -0.13}}, "structure": {"cell": {"a": 6.879, "b": 11.895, "c": 7.959, "beta": 106.67}, "sites": [["Y", "2a", 0, 0, 0], ["Sc", "4g", 0, 0.3332, 0], ["In", "2d", 0, 0.5, 0.5], ["In", "4h", 0, 0.1625, 0.5], ["Se", "4i", 0.2799, 0, 0.7994], ["Se", "8j", 0.2414, 0.1733, 0.2053]], "relaxed_in": "r²SCAN+rVV10", "starting_structure": "a calculated one from the Alexandria database", "slab": {"atoms": 72, "thickness_A": 17.7, "surface_cell": {"a": 8.9, "b": 11.9, "gamma": 90.0}}}, "ground_state": {"method": "r²SCAN+rVV10", "program": "dft", "energy_above_hull_meV_per_atom": 40, "magnetic_order": "none"}, "notes_on_the_results": {"notes": ["The remaining notes are on the crystal's structure and ground state.", "In r²SCAN+rVV10, a gap as narrow as this crystal's is often half the real one, or less."]}, "run_times": {"this_property": ["The learned potential PET-OMat, first guess at the structure, which DFT may not use (12 atoms): 14 s on 4 vCPUs (Intel Xeon).", "The learned potential PET-OMat, screening and relaxations of candidate slabs, 3 runs (at most 128 atoms): from 70 s (1 face) to 7.2 min (16 faces) on 16 vCPUs (AMD EPYC), summing to 9.9 min.", "r²SCAN+rVV10 relaxation in a fixed cell, 6 runs (cell with vacuum): from 39 s (48 atoms, 6 k-points, 5 steps) to 1.7 min (72 atoms, 6 k-points, 6 steps) on 16 vCPUs, summing to 7.0 min.", "r²SCAN+rVV10 single point, 12 runs: from 11 s (12 atoms, 144 k-points) to 2.2 min (72 atoms, 15 k-points, cell with vacuum) on 16 vCPUs, summing to 7.5 min.", "r²SCAN+rVV10 single point with band energies, 3 runs (72 atoms, cell with vacuum): from 1.7 min (12 k-points, bands at 14 k-points) to 2.8 min (15 k-points, bands at 17 k-points) on 16 vCPUs, summing to 7.1 min.", "r²SCAN+rVV10 single point with band energies, 2 runs (12 atoms, bands at 1 k-point): 10 s (48 k-points) and 14 s (63 k-points) on 4 vCPUs (AMD EPYC).", "HSE06 single point with band energies (12 atoms, 48 k-points, bands at 4 k-points): 52 s on 16 vCPUs (AMD EPYC).", "HSE06 single point, 3 runs (48 atoms, cell with vacuum): from 2.3 min (4 k-points) to 3.4 min (6 k-points) on 16 vCPUs, summing to 8.5 min.", "Together these used 11 vCPU-hours.", "These runs were for 3 cuts of its faces together."]}}